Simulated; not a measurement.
{"material": "amorphous SiO₂/largely crystalline HfO₂ with an oxide layer of 75% Ti and 25% Eu", "family": "dipole layers between amorphous silica and largely crystalline hafnia", "design": {"dopant": "Eu", "codopant": "Ti", "share": 75}, "added_cations_1e14_per_cm2": {"Eu": 1.81, "Ti": 5.44}, "method": "Learned potentials made this structure. NEP89 quenched the two films, and PET-MAD relaxed them, and then, with every mass set to 25 u, melted the middle of the stack at 5000 K, held it at 3200 K for 4.5 ps, cooled it to 1400 K in 9 ps and then to 100 K, and relaxed it. r²SCAN in VASP at 420 eV (PAW, Γ point, dipole correction) then relaxed it for up to 12 steps, towards 0.12 eV/Å. Atoms tagged 0 stayed where the potentials put them, and those tagged 2 moved as one body. A threshold shift is the vacuum step of a blank, which is the same stack with a layer of HfO₂, less this stack's. The learned potential is poor for open 4f shells, so it melted Y in place of Eu, and only the DFT relaxation tells the two apart. There Eu is trivalent, with its 4f electrons held in the core, so their levels are left out of the gap. Our DFT code has no PAW file of Eu, Gd or Yb with 4f in the core, so VASP calculated these cells. The undoped ones are our DFT code's.", "check_against_measurements": "This method missed its check: for six elements, differences between mean shifts were 0.32 V off, where 0.25 was allowed and predicting no change gives 0.44. That supports a large change's direction, and not its size. The other quantities are unchecked. No measured shift was compared for Eu. Measured with Ti alone, in other stacks: about +0.25 V for 1 nm of its oxide (Maeng et al., Applied Physics Letters 96, 082905, 2010).", "limits": "There is no silicon channel, gate metal or fixed charge, and the layer was put at the interface by hand. The potentials have no explicit long-range electrostatics. PET-MAD's energies favour large dipoles more than r²SCAN's do, so it probably exaggerates differences between layers. The slab's free faces can set its gap. The melt's height is fixed by an assumed volume for each oxide, which the added thickness mostly repeats.", "note": "This is one small glass. Its step scatters from glass to glass by 0.6 to 1.2 V, depending on the layer, so only the mean of many is a prediction. A state's shares are of its weight inside VASP's PAW spheres, and another division would give other shares.", "zero_of_the_shifts": "The blank only adds HfO₂ to HfO₂, which should shift nothing, yet its vacuum step lies 0.26 ± 0.05 V from that of the stack with no layer, for an unknown cause. So the zero of these shifts is unsure by about that much, and those from the blank were mostly more negative than the measured ones. This layer's mean shift is negative from the blank and positive from the stack with no layer, so the calculation doesn't show which way it moves a threshold.", "threshold_shift_of_all_cells_V": {"mean": -0.197, "standard_error": 0.057, "cells": 125, "mean_from_the_stack_with_no_layer": 0.061}, "r2SCAN": {"vacuum_step_hafnia_less_silica_eV": -1.254, "slab_gap_eV": 2.893, "highest_filled_state_shares": {"O": 0.95, "Si": 0.0, "Hf": 0.05, "Ti": 0.0, "Eu": 0.0}, "lowest_empty_state_shares": {"O": 0.08, "Si": 0.0, "Hf": 0.03, "Ti": 0.89, "Eu": 0.01}, "threshold_shift_V": -0.372, "largest_force_left_eV_per_angstrom": 0.102, "dopants": {"Eu": {"effective_coordination_number": 5.97, "oxygen_bond_angstrom": 2.395, "share_of_its_oxygens_on_Si": 0.31, "share_of_its_oxygens_on_Hf": 0.54}, "Ti": {"effective_coordination_number": 4.7, "oxygen_bond_angstrom": 1.904, "share_of_its_oxygens_on_Si": 0.32, "share_of_its_oxygens_on_Hf": 0.57}}, "Si_O_Si_bridges": 43, "oxygens_on_one_Si": 10, "O_O_bonds": 0}, "structure_from_the_learned_potentials": {"cell_angstrom": [10.5, 10.5, 29.0], "elements": "O Si O O O O O O O O O O O Si Si Si O O Si Si O O O O Si Si O Si Si O Si O Si O O O O Si O Si Si O O O Si O O O O O Si O O O O O O O Si O Si O Si O O Si Si Si Si O O O O Hf O O O Hf O O O Hf O O Hf O O Hf Hf O O Hf O O O O Hf O O O O Hf Hf O Hf O Hf Hf O Hf O O O Hf O O Hf O O Hf O O O Hf Hf O Hf O O O O Hf Hf O O Hf O O O O O Hf O O Ti Ti O Eu Ti O O Ti O O O Ti O O O O O O O O Ti Eu O", "tags": "10011000111011110011001000001110011011000111110101101001111000011100110012112122211122112221111112212122222121121222112122112111221221122111222111111111111111111111111", "positions_angstrom": [[7.768, 7.918, 11.834], [8.002, 7.991, 6.064], [7.133, 3.147, 7.435], [8.112, 6.424, 9.392], [1.594, 6.174, 11.081], [8.863, 3.274, 5.527], [6.727, 7.056, 5.677], [1.797, 2.548, 8.514], [10.392, 7.797, 11.93], [5.767, 6.075, 12.818], [3.254, 7.899, 9.925], [3.029, 1.208, 6.6], [9.444, 10.242, 12.105], [5.413, 10.234, 12.255], [9.708, 3.604, 11.664], [2.284, 4.924, 15.829], [7.755, 9.486, 5.402], [6.931, 1.698, 5.178], [5.349, 5.077, 11.606], [2.569, 0.001, 13.348], [6.109, 5.636, 7.81], [7.339, 0.576, 7.538], [10.356, 3.549, 10.184], [2.779, 5.827, 8.416], [5.842, 5.8, 6.223], [6.678, 1.872, 8.305], [9.803, 2.257, 7.983], [6.895, 0.259, 5.98], [4.538, 8.808, 9.491], [0.771, 6.592, 13.976], [0.553, 6.396, 12.347], [10.271, 7.116, 8.195], [10.006, 3.238, 6.664], [1.583, 0.149, 12.077], [5.561, 3.462, 11.919], [5.298, 10.439, 5.982], [6.328, 5.211, 10.348], [6.741, 2.434, 11.448], [10.113, 4.796, 7.11], [2.876, 5.554, 6.816], [8.895, 7.682, 8.853], [6.947, 2.117, 9.863], [8.181, 3.125, 11.873], [5.032, 9.736, 10.74], [9.144, 8.696, 11.525], [0.051, 2.276, 12.44], [8.03, 8.326, 7.649], [3.918, 5.422, 10.905], [1.516, 6.285, 6.231], [5.925, 9.075, 13.294], [0.163, 0.736, 11.681], [4.183, 9.732, 8.148], [6.469, 0.986, 12.143], [0.881, 2.665, 6.015], [4.234, 6.1, 6.092], [9.178, 8.857, 9.91], [2.422, 9.0, 13.923], [4.064, 0.346, 12.902], [2.856, 6.309, 10.037], [3.01, 3.944, 6.622], [10.464, 6.344, 6.771], [6.355, 4.455, 5.408], [4.367, 0.51, 7.185], [10.063, 5.066, 12.218], [0.192, 1.008, 10.1], [6.516, 6.297, 9.205], [2.219, 2.569, 6.934], [7.271, 3.165, 5.822], [0.335, 2.344, 9.206], [5.732, 7.717, 9.277], [9.401, 7.14, 5.765], [5.075, 1.674, 8.088], [7.361, 10.017, 19.779], [9.136, 10.044, 23.394], [3.767, 10.047, 19.972], [1.699, 9.338, 18.948], [5.635, 8.58, 22.001], [7.297, 8.484, 18.406], [2.136, 0.803, 21.814], [2.136, 3.328, 22.002], [7.386, 0.837, 23.77], [8.914, 9.913, 15.227], [3.87, 4.786, 19.692], [3.195, 1.29, 17.732], [7.385, 7.462, 22.29], [3.884, 6.088, 23.762], [7.223, 6.463, 15.088], [4.013, 3.173, 18.314], [2.136, 10.045, 23.395], [3.887, 8.896, 23.822], [9.134, 0.798, 21.811], [5.564, 0.51, 19.671], [6.55, 3.668, 15.278], [8.952, 6.811, 18.111], [7.369, 7.235, 20.149], [0.724, 1.01, 18.053], [7.339, 3.174, 18.549], [3.886, 0.838, 23.765], [2.136, 8.578, 22.003], [2.005, 4.118, 14.394], [5.636, 6.054, 21.809], [1.881, 5.391, 19.724], [3.886, 2.213, 22.295], [9.136, 3.323, 22.006], [5.636, 4.797, 23.391], [7.383, 3.648, 23.82], [3.884, 7.464, 22.292], [0.134, 3.115, 17.894], [7.385, 8.896, 23.817], [3.646, 8.522, 18.621], [3.893, 2.05, 20.147], [0.387, 3.645, 23.82], [7.414, 1.991, 20.213], [5.637, 10.046, 23.394], [9.137, 8.575, 22.002], [0.383, 6.086, 23.77], [9.145, 0.607, 19.693], [7.522, 4.758, 19.791], [9.139, 6.047, 21.81], [2.173, 0.875, 19.599], [2.13, 6.052, 21.812], [3.886, 3.647, 23.82], [0.342, 1.77, 20.256], [1.799, 0.492, 16.424], [0.385, 7.458, 22.296], [9.606, 9.273, 18.929], [5.634, 5.894, 19.63], [2.2, 6.845, 18.46], [0.386, 8.894, 23.822], [7.385, 6.089, 23.762], [10.318, 4.633, 19.369], [2.135, 4.796, 23.394], [7.384, 2.21, 22.296], [2.965, 6.41, 15.567], [8.619, 8.293, 14.173], [0.386, 2.21, 22.294], [5.636, 3.33, 22.0], [0.264, 7.031, 20.128], [5.751, 1.941, 18.229], [5.738, 4.428, 18.009], [5.638, 0.804, 21.813], [9.136, 4.795, 23.394], [0.384, 0.835, 23.766], [2.785, 9.078, 16.566], [6.966, 7.543, 13.456], [1.866, 7.964, 15.351], [9.644, 3.877, 14.464], [9.498, 6.148, 15.711], [9.009, 5.954, 19.747], [0.342, 9.912, 15.543], [8.328, 1.318, 14.999], [8.179, 3.075, 15.345], [0.862, 4.859, 16.629], [8.688, 3.991, 16.981], [0.43, 7.615, 16.58], [0.748, 2.871, 14.341], [8.911, 1.912, 18.184], [0.609, 2.305, 16.027], [1.961, 3.474, 18.766], [7.957, 9.305, 16.762], [5.457, 9.474, 18.268], [5.745, 6.999, 17.914], [2.1, 1.174, 14.41], [4.186, 7.346, 20.159], [0.411, 8.052, 18.494], [5.53, 5.488, 16.038], [3.542, 4.157, 16.535]]}, "structure_after_r2SCAN": {"cell_angstrom": [10.5, 10.5, 29.0], "elements": "O Si O O O O O O O O O O O Si Si Si O O Si Si O O O O Si Si O Si Si O Si O Si O O O O Si O Si Si O O O Si O O O O O Si O O O O O O O Si O Si O Si O O Si Si Si Si O O O O Hf O O O Hf O O O Hf O O Hf O O Hf Hf O O Hf O O O O Hf O O O O Hf Hf O Hf O Hf Hf O Hf O O O Hf O O Hf O O Hf O O O Hf Hf O Hf O O O O Hf Hf O O Hf O O O O O Hf O O Ti Ti O Eu Ti O O Ti O O O Ti O O O O O O O O Ti Eu O", "tags": "10011000111011110011001000001110011011000111110101101001111000011100110012112122211122112221111112212122222121121222112122112111221221122111222111111111111111111111111", "positions_angstrom": [[7.608, 7.882, 11.741], [8.002, 7.991, 6.064], [7.133, 3.147, 7.435], [8.114, 6.414, 9.382], [1.547, 6.164, 11.003], [8.863, 3.274, 5.527], [6.727, 7.056, 5.677], [1.797, 2.548, 8.514], [10.252, 7.686, 11.844], [5.619, 5.987, 12.837], [3.274, 7.881, 9.931], [3.029, 1.208, 6.6], [9.374, 10.167, 12.088], [5.391, 10.211, 12.224], [9.67, 3.527, 11.653], [2.152, 4.739, 15.74], [7.755, 9.486, 5.402], [6.931, 1.698, 5.178], [5.274, 5.023, 11.575], [2.532, -0.12, 13.216], [6.109, 5.636, 7.81], [7.339, 0.576, 7.538], [10.339, 3.483, 10.186], [2.779, 5.827, 8.416], [5.842, 5.8, 6.223], [6.678, 1.872, 8.305], [9.803, 2.257, 7.983], [6.895, 0.259, 5.98], [4.546, 8.798, 9.469], [0.772, 6.548, 13.856], [0.498, 6.335, 12.246], [10.271, 7.116, 8.195], [10.006, 3.238, 6.664], [1.517, -0.008, 11.965], [5.501, 3.41, 11.84], [5.298, 10.439, 5.982], [6.298, 5.252, 10.373], [6.708, 2.393, 11.434], [10.113, 4.796, 7.11], [2.876, 5.554, 6.816], [8.895, 7.682, 8.853], [6.955, 2.081, 9.86], [8.134, 3.089, 11.877], [5.068, 9.714, 10.706], [9.021, 8.632, 11.51], [-0.006, 2.15, 12.367], [8.03, 8.326, 7.649], [3.853, 5.354, 10.868], [1.516, 6.285, 6.231], [5.863, 9.061, 13.293], [0.104, 0.619, 11.602], [4.183, 9.732, 8.148], [6.45, 0.956, 12.145], [0.881, 2.665, 6.015], [4.234, 6.1, 6.092], [9.119, 8.867, 9.904], [2.474, 8.882, 13.811], [4.005, 0.32, 12.782], [2.841, 6.3, 10.012], [3.01, 3.944, 6.622], [10.464, 6.344, 6.771], [6.355, 4.455, 5.408], [4.367, 0.51, 7.185], [10.028, 4.999, 12.177], [0.162, 0.934, 10.032], [6.517, 6.301, 9.202], [2.219, 2.569, 6.934], [7.271, 3.165, 5.822], [0.336, 2.303, 9.194], [5.735, 7.718, 9.229], [9.401, 7.14, 5.765], [5.075, 1.674, 8.088], [7.199, 9.711, 19.555], [8.973, 9.702, 23.165], [3.635, 9.76, 19.753], [1.568, 9.051, 18.82], [5.472, 8.239, 21.771], [7.147, 8.187, 18.201], [1.973, 0.462, 21.585], [1.973, 2.987, 21.773], [7.223, 0.496, 23.54], [8.857, 9.718, 15.101], [3.714, 4.494, 19.48], [3.074, 1.017, 17.538], [7.222, 7.12, 22.061], [3.721, 5.746, 23.532], [7.097, 6.413, 15.003], [3.875, 2.88, 18.126], [1.973, 9.704, 23.166], [3.724, 8.554, 23.592], [8.971, 0.456, 21.582], [5.415, 0.215, 19.443], [6.464, 3.516, 14.987], [8.789, 6.52, 17.896], [7.217, 6.927, 19.932], [0.613, 0.69, 17.834], [7.193, 2.871, 18.344], [3.723, 0.496, 23.536], [1.973, 8.237, 21.774], [1.907, 3.991, 14.264], [5.473, 5.713, 21.58], [1.73, 5.073, 19.513], [3.722, 1.871, 22.065], [8.972, 2.982, 21.776], [5.473, 4.456, 23.161], [7.22, 3.306, 23.591], [3.721, 7.123, 22.063], [-0.008, 2.779, 17.764], [7.222, 8.554, 23.588], [3.508, 8.244, 18.428], [3.756, 1.74, 19.938], [0.224, 3.303, 23.591], [7.242, 1.673, 19.994], [5.474, 9.705, 23.165], [8.974, 8.233, 21.773], [0.22, 5.744, 23.541], [8.969, 0.284, 19.506], [7.376, 4.448, 19.576], [8.976, 5.706, 21.58], [2.028, 0.574, 19.395], [1.967, 5.711, 21.582], [3.723, 3.306, 23.591], [0.176, 1.458, 20.024], [1.715, 0.256, 16.231], [0.222, 7.117, 22.066], [9.469, 8.973, 18.794], [5.48, 5.586, 19.418], [2.062, 6.554, 18.298], [0.223, 8.553, 23.592], [7.222, 5.747, 23.532], [10.166, 4.322, 19.168], [1.972, 4.455, 23.164], [7.222, 1.869, 22.066], [2.851, 6.216, 15.491], [8.566, 8.142, 14.013], [0.223, 1.868, 22.065], [5.472, 2.988, 21.77], [0.11, 6.698, 19.936], [5.615, 1.65, 18.01], [5.595, 4.129, 17.819], [5.475, 0.462, 21.584], [8.973, 4.454, 23.165], [0.22, 0.494, 23.536], [2.67, 8.86, 16.452], [6.84, 7.471, 13.394], [1.74, 7.799, 15.164], [9.57, 3.705, 14.326], [9.336, 5.946, 15.62], [8.86, 5.649, 19.555], [0.306, 9.636, 15.287], [8.264, 1.094, 14.824], [8.076, 2.864, 15.133], [0.729, 4.63, 16.522], [8.535, 3.675, 16.81], [0.328, 7.419, 16.446], [0.678, 2.705, 14.237], [8.776, 1.603, 18.016], [0.505, 2.062, 15.897], [1.819, 3.142, 18.598], [7.9, 9.062, 16.614], [5.317, 9.181, 18.053], [5.629, 6.71, 17.724], [2.024, 1.033, 14.279], [4.057, 7.042, 19.94], [0.299, 7.777, 18.331], [5.35, 5.297, 15.814], [3.381, 3.902, 16.405]]}, "run_times": ["melt and quench of 2 cells with the learned potential PET-MAD, 64 runs (167 atoms): 2,162 to 5,588 s each on 4 vCPUs (AMD EPYC, Intel Xeon).", "r²SCAN relaxation in VASP, 128 runs (167 atoms): 905 to 18,581 s each on 16 vCPUs (AMD EPYC, Intel Xeon).", "HSE06 single point in VASP, 4 runs (167 atoms): 1,545 to 2,309 s each on 16 vCPUs (AMD EPYC)."]}